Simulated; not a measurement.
{"formula": "HoPdGe", "space_group": "Imm2", "property": "electric field gradients and quadrupole couplings", "method": {"name": "r²SCAN", "program": "our DFT code", "known_error": "In our tests on 74 crystals, 83 quadrupole couplings of various elements lay typically 10% from the measured ones, and within 25% four times in five, though small ones can be far off."}, "notes": ["The gradients are for atoms at rest. Vzz is the tensor's principal value of largest size. A coupling is the size of eQVzz/h, for the isotope's tabulated quadrupole moment Q (Stone, IAEA, INDC(NDS)-0833, 2021). A site's number counts its element's sites in the structure's order.", "In our tests on five metals of lanthanides with 4f in the core, each relaxed in both codes, our DFT code's and VASP's gradients at atoms other than the lanthanide and Pt differed by up to a quarter, and small ones and their asymmetries by more.", "Any hyperfine field from the 4f moments of Ho is left out.", "The remaining notes are on the crystal's structure and ground state.", "Ho is calculated as trivalent, with its 4f electrons held in the core, so their moment and levels are left out. Its PAW file is pslibrary's, regenerated with an added f projector that was set by agreement with VASP."], "caution": "Some of these results are doubtful; see the notes after them.", "values": {"sites": {"Ho1": {"Vzz_1e21_V_per_m2": null}, "Ho2": {"Vzz_1e21_V_per_m2": null}, "Ho3": {"Vzz_1e21_V_per_m2": null}, "Ho4": {"Vzz_1e21_V_per_m2": null}, "Pd1": {"Vzz_1e21_V_per_m2": 4.37, "asymmetry": 0.29, "isotope": "105Pd", "quadrupole_coupling_size_MHz": 69.8, "highest_NQR_line_MHz": 20.6}, "Pd2": {"Vzz_1e21_V_per_m2": 9.32, "asymmetry": 0.18, "isotope": "105Pd", "quadrupole_coupling_size_MHz": 149, "highest_NQR_line_MHz": 44.3}, "Pd3": {"Vzz_1e21_V_per_m2": 14.3, "asymmetry": 0.12, "isotope": "105Pd", "quadrupole_coupling_size_MHz": 229, "highest_NQR_line_MHz": 68.4}, "Ge1": {"Vzz_1e21_V_per_m2": 10.2, "asymmetry": 0.21, "Vzz_axis": "towards a neighbouring Ge", "isotope": "73Ge", "quadrupole_coupling_size_MHz": 48.2, "highest_NQR_line_MHz": 8.0}, "Ge2": {"Vzz_1e21_V_per_m2": 5.17, "asymmetry": 0.09, "Vzz_axis": "at 77° to its shortest bond (to Pd)", "isotope": "73Ge", "quadrupole_coupling_size_MHz": 24.5, "highest_NQR_line_MHz": 4.08}, "Ge3": {"Vzz_1e21_V_per_m2": 8.9, "asymmetry": 0.04, "Vzz_axis": "at 72° to its shortest bond (to Pd)", "isotope": "73Ge", "quadrupole_coupling_size_MHz": 42.2, "highest_NQR_line_MHz": 7.03}}}, "structure": {"cell": {"a": 4.362, "b": 20.842, "c": 7.56}, "sites": [["Ho", "2a", 0, 0, 0], ["Ho", "2b", 0, 0.5, 0.0814], ["Ho", "4d", 0, 0.1672, 0.0735], ["Ho", "4d", 0, 0.3334, 0.999], ["Pd", "4d", 0, 0.1045, 0.7062], ["Pd", "4d", 0, 0.2669, 0.3658], ["Pd", "4d", 0, 0.4274, 0.7104], ["Ge", "4d", 0, 0.0647, 0.3794], ["Ge", "4d", 0, 0.2359, 0.695], ["Ge", "4d", 0, 0.407, 0.378]], "relaxed_in": "r²SCAN", "starting_structure": "a calculated one from the Materials Project"}, "ground_state": {"method": "r²SCAN", "program": "our DFT code", "energy_above_hull_meV_per_atom": 0, "magnetic_order_without_4f_moments": "none"}, "notes_on_the_results": {"notes": ["In 10²¹ V/m², Vzz comes out as +3.41 (asymmetry 0.11) at Ho1, +3.24 (asymmetry 0.94) at Ho2, +4.83 (asymmetry 0.42) at Ho3 and +1.05 (asymmetry 0.47) at Ho4. That isn't given as a value, since the 4f electrons are frozen as a round shell, which leaves out their own gradient.", "By Löwdin's projections, Ge1's p orbital along the axis of Vzz holds 0.90 electrons, and the two across it 1.11 each on average; Ge2's p orbital along the axis of Vzz holds 1.05 electrons, and the two across it 1.10 each on average; Ge3's p orbital along the axis of Vzz holds 0.98 electrons, and the two across it 1.10 each on average. These counts move charge from anions to cations, so they compare only between sites with like neighbours, and to about 0.03 electron. In our tests such counts followed large changes of a gradient, but not always those of about 10%.", "The gradient at Pd1, Pd2 and Pd3 is what is left of large parts that cancel. In our repeats of gradients over 0.3 × 10²¹ V/m² that passed our other checks, our DFT code's and VASP's sizes differed by over a quarter at 3 of 36 sites of Pd and 12 of 55 of Pt.", "At Pd1, Pd2 and Pd3, a coarser mesh of k-points may change the gradient by up to a quarter, or by 0.04 × 10²¹ V/m² where it is small.", "Where the asymmetry is near 1, Vzz's sign and axis say little."]}, "run_times": {"this_property": ["Our DFT code, r²SCAN single point with electric field gradients, 2 runs (18 atoms): 42 s (288 k-points) and 47 s (675 k-points) on 16 vCPUs.", "Our DFT code, r²SCAN single point (18 atoms, 288 k-points): 61 s on 16 vCPUs (AMD EPYC).", "Together these used 40 vCPU-minutes."]}}